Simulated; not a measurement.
{"material": "amorphous Co₈₁Nb₁₄Al₅", "nominal_atomic_percent": {"Al": 5.0, "Co": 81.0, "Nb": 14.0}, "how_its_cells_were_made": "The learned potential PET-OMat-S 1.0 cooled 4 melts of about 100 atoms (starting temperature 1900 to 2000 K) at 21 to 200 K/ps, with its pressure corrected to DFT's, to 45% of their starting temperature, and then to 300 K in a few ps. VASP, in r²SCAN at one k-point, with collinear spin from a ferromagnetic start, then relaxed each glass's atoms and volume at 0 K. So fast a quench leaves more disorder than a real glass has, and the composition may really crystallise or unmix.", "cell": "Number 3 of 3. One cell's values scatter about the glass's.", "atoms_in_the_cell": {"Al": 5, "Co": 81, "Nb": 14}, "structure": {"method": "A learned potential's quench, relaxed in r²SCAN by VASP.", "cubic_cell_side_angstrom": 10.645, "positions_angstrom": {"Al": [[5.77, 0.57, 8.56], [7.81, 7.74, 6.74], [4.93, 5.83, 4.88], [7.21, 1.44, 4.47], [8.56, 4.47, 3.54]], "Co": [[5.56, 10.35, 4.77], [6.47, 7.92, 4.64], [5.01, 9.07, 2.95], [2.36, 2.84, 3.81], [4.13, 5.18, 0.82], [9.98, 5.08, 5.35], [8.91, 9.15, 5.16], [2.82, 5.32, 3.55], [7.55, 3.44, 8.92], [2.38, 6.79, 9.62], [5.93, 0.64, 2.13], [0.55, 4.22, 3.15], [3.88, 3.64, 5.44], [5.02, 2.84, 1.2], [9.75, 2.99, 7.76], [2.57, 8.2, 3.07], [6.57, 5.66, 3.0], [5.52, 6.77, 6.89], [5.35, 4.24, 9.6], [2.84, 1.52, 5.86], [9.72, 5.81, 1.66], [2.17, 0.64, 0.17], [3.29, 1.46, 2.08], [2.48, 3.58, 1.45], [9.47, 3.41, 1.66], [7.54, 5.79, 5.34], [5.22, 1.7, 6.28], [9.23, 2.59, 10.32], [9.38, 7.2, 8.59], [5.68, 8.71, 7.97], [8.37, 1.21, 1.62], [4.24, 8.41, 5.21], [1.56, 8.82, 0.28], [4.56, 6.8, 2.7], [9.51, 2.17, 3.63], [4.28, 10.19, 6.75], [3.33, 7.9, 7.41], [6.77, 1.87, 10.58], [1.39, 10.29, 2.3], [3.21, 10.48, 4.01], [4.12, 3.02, 7.87], [10.54, 8.28, 1.84], [9.24, 4.98, 9.83], [0.7, 1.16, 7.25], [4.71, 4.16, 2.99], [0.91, 10.38, 9.02], [9.78, 9.47, 7.47], [0.75, 1.95, 2.05], [8.39, 9.53, 1.16], [0.13, 6.81, 10.37], [9.9, 8.99, 10.03], [4.65, 0.65, 0.07], [6.98, 2.86, 2.52], [3.79, 7.68, 0.73], [8.5, 3.33, 5.74], [0.6, 8.98, 4.19], [6.32, 3.68, 4.69], [1.87, 3.23, 7.31], [4.74, 1.91, 3.89], [0.55, 4.38, 0.38], [3.55, 9.82, 1.46], [7.35, 1.93, 7.11], [0.97, 0.89, 4.38], [7.76, 8.99, 8.93], [1.64, 4.91, 5.44], [2.99, 1.01, 8.28], [7.18, 10.21, 6.61], [2.68, 4.53, 9.63], [10.39, 0.29, 0.61], [2.33, 7.17, 5.26], [8.71, 5.24, 7.37], [4.61, 6.72, 9.27], [7.42, 9.86, 3.36], [0.36, 2.94, 5.48], [9.72, 10.45, 3.1], [6.88, 7.9, 2.21], [8.38, 7.26, 0.41], [0.63, 6.55, 3.71], [3.57, 2.54, 10.09], [5.96, 6.56, 0.65], [1.01, 8.1, 8.41]], "Nb": [[3.48, 9.39, 9.32], [0.93, 2.38, 9.6], [8.87, 7.35, 3.57], [6.02, 9.1, 0.07], [7.03, 6.34, 9.04], [1.77, 6.24, 1.5], [3.33, 5.46, 7.28], [10.58, 7.31, 6.17], [1.8, 9.7, 6.4], [8.81, 0.65, 8.96], [6.12, 4.38, 7.03], [7.29, 4.53, 0.77], [9.48, 0.77, 5.83], [0.55, 5.23, 8.19]]}}, "density": {"method": "The volume that VASP's r²SCAN gave after the learned potential's quench.", "known_error": "Against 31 measured amorphous metals it was 3% high on average, and its root-mean-square error in a change was 9%.", "g_per_cm3": 8.55}}